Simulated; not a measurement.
{"formula": "GaN", "space_group": "P6_3mc", "property": "the elastic constants, and the bulk, shear and Young's moduli, in a hybrid", "method": {"name": "small strains in a hybrid, starting from the crystal as relaxed in r²SCAN0", "program": "dft", "run_in": "r²SCAN0", "as_run": ["The DFT code strained the relaxed crystal in r²SCAN0. Its stresses are corrected for a coarse k-mesh by runs of r²SCAN."], "in_general": "The crystal is strained slightly along each independent direction, in the hybrid that relaxed it and its own magnetic order. Each cell's atoms are relaxed on a coarse k-mesh, and r²SCAN's change of stress on a fine one corrects for that, except in a magnetic or correlated insulator, or where a strain nearly closes r²SCAN's gap. The moduli are Hill's means at 0 K. The DFT code relaxes the crystal and each strained cell's atoms, and gives the stresses. Our own scripts combine them and fit the constants."}, "notes": ["The DFT code strained the relaxed crystal in r²SCAN0. Its stresses are corrected for a coarse k-mesh by runs of r²SCAN."], "values": {"bulk_modulus_in_GPa": 214, "shear_modulus_in_GPa": 123, "Young's_modulus_in_GPa": 309}, "structure": {"cell": {"a": 3.166, "c": 5.147}, "sites": [["Ga", "2b", "1/3", "2/3", 0], ["N", "2b", "1/3", "2/3", 0.3772]], "relaxed_in": "r²SCAN0", "starting_structure": "a calculated one from the Materials Project"}, "notes_on_the_results": {"notes": ["Elastic constants in GPa (atoms relaxed under strains of about 1%, x along a and y in the plane of a and b): C₁₁ = 392, C₁₂ = 145, C₁₃ = 106, C₃₃ = 428, C₄₄ = 106.", "A polycrystal, by Hill's mean: bulk modulus 214 GPa, shear modulus 123 GPa, Young's modulus 309 GPa, Poisson's ratio 0.26.", "Held at the hybrid's lattice and not its own, and with its atoms relaxed, r²SCAN gives a bulk modulus of 213 GPa and a shear modulus of 115 GPa."]}, "run_times": {"this_calculation": ["r²SCAN relaxation in a fixed cell for the elastic constants, 5 runs (4 atoms, 486 k-points, 3 steps): 5 to 28 s each on 4 vCPUs, summing to 81 s.", "r²SCAN0 relaxation in a fixed cell for the elastic constants, 4 runs (4 atoms, 144 k-points, 3 steps): 31 to 45 s each on 16 vCPUs (AMD EPYC), summing to 2.3 min.", "r²SCAN single point for the elastic constants, 8 runs (4 atoms): from 1 s (144 k-points) to 6 s (486 k-points) on 4 vCPUs, summing to 25 s.", "Together these used 44 vCPU-minutes."]}}